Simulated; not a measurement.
{"formula": "Ca2FeIr4Si3", "space_group": "P-4m2", "property": "magnetic moments under pressure", "method": {"name": "r²SCAN, from cells of slightly less and more volume with the shape and atoms relaxed, at 0 K", "program": "dft", "known_error": "In our tests of r²SCAN on three strongly magnetic metals, the net moment's fall with pressure was within 12% of the measured one in two of them, but three times too small in YFe₂, and in 29 crystals whose d ln m/d ln V was 1 or more, another meta-GGA found no magnetic order in half, and typically differed by a factor of two in the rest."}, "notes": ["The values leave out spin–orbit coupling.", "The remaining notes are on the crystal's structure and ground state.", "r²SCAN can give a metal moments that are too large, or that the real one lacks, and can choose the wrong order."], "structure": {"cell": {"a": 4.115, "c": 9.905}, "sites": [["Ca", "2g", 0, 0.5, 0.2516], ["Fe", "1a", 0, 0, 0], ["Ir", "1c", 0.5, 0.5, 0.5], ["Ir", "1d", 0, 0, 0.5], ["Ir", "2g", 0, 0.5, 0.8688], ["Si", "1b", 0.5, 0.5, 0], ["Si", "2g", 0, 0.5, 0.6265]], "relaxed_in": "r²SCAN", "starting_structure": "a calculated one from the Alexandria database"}, "values": {"log_moment_slope_with_log_volume": 0.69, "hydrostatic_bulk_modulus_GPa": 164}, "ground_state": {"method": "r²SCAN", "program": "dft", "energy_above_hull_meV_per_atom": 0, "magnetic_order": "antiferromagnetic"}, "notes_on_the_results": {"notes": ["With 2% less and more volume (steps of 0.02 in ln V), and the shape and atoms relaxed, in the same magnetic order, the pressure changes by +3.43 and −3.13 GPa, which is a bulk modulus of 164 GPa. Each 1% of volume changes a by 0.33% and c by 0.34%.", "The integral of the spin density's size, which is 0.41 μB per atom, changes by −1.41% when squeezed and by +1.35% when stretched, so d ln m/d ln V is 0.69."]}, "run_times": {"this_property": ["r²SCAN relaxation in a fixed cell, 5 runs (20 atoms, 288 k-points, spin-polarised): from 28 s (2 steps) to 2.3 min (4 steps) on 16 vCPUs, summing to 5.0 min."]}}